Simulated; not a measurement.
{"formula": "PbC4O4", "space_group": "I4_1/amd", "property": "electric field gradients and quadrupole couplings", "method": {"name": "r²SCAN", "program": "dft", "known_error": "In our tests on 74 crystals, 83 quadrupole couplings of various elements lay typically 10% from the measured ones, and within 25% four times in five, though small ones can be far off."}, "notes": ["The gradients are for atoms at rest. Vzz is the tensor's principal value of largest size. A coupling is the size of eQVzz/h, for the isotope's tabulated quadrupole moment Q (Stone, IAEA, INDC(NDS)-0833, 2021). A site's number counts its element's sites in the structure's order.", "Spin–orbit coupling is left out, which can move the gradients at and beside Pb. In our tests it moved some heavy elements' by next to nothing, and Bi's in Bi₂Se₃ by over half.", "We haven't compared a gradient at Pb with measurement, so the known error doesn't cover it.", "The remaining notes are on the crystal's structure and ground state.", "The gap in r²SCAN is typically 20 to 30% too narrow, by our tests."], "caution": "Some of these results are doubtful; see the notes after them.", "values": {"sites": {"Pb": {"Vzz_1e21_V_per_m2": -7.66, "asymmetry": 0.0}, "C1": {"Vzz_1e21_V_per_m2": 3.04, "asymmetry": 0.09}, "C2": {"Vzz_1e21_V_per_m2": 2.44, "asymmetry": 0.95}, "O": {"Vzz_1e21_V_per_m2": -11.0, "asymmetry": 0.8, "Vzz_axis": "at 89° to its shortest bond (to C)", "isotope": "17O", "quadrupole_coupling_size_MHz": 6.82, "highest_NQR_line_MHz": 1.86}}}, "structure": {"origin_choice": 2, "cell": {"a": 7.362, "c": 10.344}, "sites": [["Pb", "4a", 0, 0.75, 0.125], ["C", "8e", 0, 0.25, 0.1769], ["C", "8e", 0, 0.25, 0.3166], ["O", "16h", 0, 0.0998, 0.1189]], "relaxed_in": "r²SCAN", "starting_structure": "a calculated one from the Materials Project"}, "ground_state": {"method": "r²SCAN", "program": "dft", "energy_above_hull_meV_per_atom": 366, "magnetic_order": "none"}, "notes_on_the_results": {"notes": ["By Löwdin's projections, O's p orbital along the axis of Vzz holds 1.78 electrons, and the two across it 1.52 each on average. These counts move charge from anions to cations, so they compare only between sites with like neighbours, and to about 0.03 electron. In our tests such counts followed large changes of a gradient, but not always those of about 10%.", "Where the asymmetry is near 1, Vzz's sign and axis say little."]}, "run_times": {"this_property": ["r²SCAN single point with electric field gradients (18 atoms, 5×5×5 k-mesh): 9 s on 4 vCPUs (AMD EPYC).", "r²SCAN single point (18 atoms, 5×5×5 k-mesh): 11 s on 4 vCPUs (AMD EPYC).", "Together these used 80 vCPU-seconds."]}}